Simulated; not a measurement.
{"formula": "FeTe2", "space_group": "Pnnm", "property": "relaxed structure and ground state", "method": {"name": "revPBE+D3", "program": "dft", "in_general": "The crystal is relaxed with density functional theory in a plane-wave PAW code, using revPBE+D3, with spin. That is revPBE, a GGA functional, with the D3(BJ) correction for dispersion forces. DFT starts from a learned potential's guess (PET-MAD or PET-OMat) where that lies near the starting structure, and from the starting structure too where the guess goes far. A few collinear magnetic orders are tried wherever a moment survives, and the relaxation keeps the starting symmetry unless such an order lowers it. All this is at 0 K, for perfectly ordered crystals, without zero-point energy, spin–orbit coupling or a Hubbard U.", "caveats": ["Spin–orbit coupling, which is left out, may narrow or close this gap. In our tests on 257 tellurides, pooled over methods from PBE and r²SCAN to hybrids and G₀W₀, it took 0.2 eV off the gap in the median, and up to 0.6."]}, "values": {"volume_Å3_per_atom": 20.2, "density_g_per_cm3": 8.52, "formation_energy_eV_per_atom": -0.289, "band_gap_eV": 0.08, "least_direct_gap_eV": 0.66, "magnetic_order": "none"}, "structure": {"cell": {"a": 5.153, "b": 6.154, "c": 3.822}, "sites": [["Fe", "2a", 0, 0, 0], ["Te", "4g", 0.2259, 0.361, 0]], "relaxed_in": "revPBE+D3", "starting_structure": "a calculated one from the Materials Project", "before_relaxation": {"space_group": "Pnnm", "cell": {"a": 5.244, "b": 6.243, "c": 3.874}, "sites": [["Fe", "2a", 0, 0, 0], ["Te", "4g", 0.2243, 0.3628, 0]]}}, "notes_on_the_results": {"notes": ["Relaxed FeTe₂: space group Pnnm, 6 atoms in the primitive cell, 20.20 Å³ per atom, 8.52 g/cm³", "Neighbours: Fe has 6 Te (2 at 2.51 and 4 at 2.53 Å) [FeTe₆ octahedron, angles 82 to 98°]. Te has 3 Fe (1 at 2.51 and 2 at 2.53 Å) and 1 Te at 2.89 Å. The shortest Fe–Fe distance is 3.82 Å.", "Formation energy: −0.289 eV per atom, from ferromagnetic bcc Fe (space group Im-3m) and trigonal Te (space group P3_121).", "Magnetism: no moments. No lower state came from starting with parallel or opposed spins.", "Band gap (revPBE+D3): 0.08 eV, indirect, from a point near k = (0.28, 0, 0) to the zone-boundary point k = (0, 0.5, 0.5). The least direct gap is 0.66 eV, at a point near k = (0.17, 0, 0). Spin–orbit coupling, which is left out, may narrow or close this gap. In our tests on 257 tellurides, pooled over methods from PBE and r²SCAN to hybrids and G₀W₀, it took 0.2 eV off the gap in the median, and up to 0.6. Here k is in the reciprocal axes of the conventional cell."]}, "run_times": {"this_calculation": ["The learned potential PET-OMat, first guess at the structure, which DFT may not use (6 atoms): 9 s on 4 vCPUs (AMD EPYC).", "revPBE+D3 single point, 12 runs: from 5 s (6 atoms, 90 k-points, light settings) to 34 s (12 atoms, 144 k-points, spin-polarised, light settings) on 4 vCPUs (Intel Xeon), summing to 3.1 min.", "revPBE+D3 relaxation (6 atoms, 280 k-points, 6 steps): 15 s on 4 vCPUs (Intel Xeon).", "revPBE+D3 single point with band energies, 2 runs (6 atoms, 200 k-points): 8 s (bands at 50 k-points) and 10 s (bands at 200 k-points) on 4 vCPUs (Intel Xeon).", "s-dftd3, D3 dispersion energies at several volumes (6 atoms): 1 s on 4 vCPUs (Intel Xeon).", "Together these used 15 vCPU-minutes."]}}